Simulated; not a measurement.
{"guest": "Zn", "face": "CoSi(100)", "about": "Zn in place of Si, from the face inwards. That bears on whether it gathers at the face of a growing film of CoSi, or is buried in it. The face was cut from the crystal with a = 4.42 Å, with Co and Si outermost. In r²SCAN+rVV10 a thinner clean slab has a lower magnetic state, which isn't used.", "method": "Plane-wave PAW DFT in VASP 6.6.1, with its usual datasets at 450 eV. rev-vdW-DF2 made the structures, from the proposals of the learned potential PET-MAD. RPBE, BEEF-vdW and r²SCAN+rVV10 are single points on those, with all lengths scaled to each one's own lattice. The face is an ideal one, in a small cell with no other defect, and energies are electronic unless they say otherwise. The slab is Co40Si40, 9.7 Å thick with its lowest 24 atoms held, in a cell of 0.78 nm² by 23.3 Å. Its k-mesh is 3×3 for structures and 4×4 shifted for energies, which are extrapolated from a Gaussian smearing of 0.2 eV, and have a dipole correction. The slab's runs have no spin, and each state was tested for a magnet from one start in rev-vdW-DF2. Against rev-vdW-DF2's, lengths are +0.9% in RPBE, +0.3% in BEEF-vdW, -0.9% in r²SCAN+rVV10. The guest is counted from solid Zn, and the atom that it replaces from solid Si, which needn't be in equilibrium with this compound.", "search": "One Si atom was replaced in each of 4 of its planes. At each site, PET-MAD relaxed 32 starts up to 1.5 Å off the site, and DFT the lowest one or two that stayed within 2.4 Å of it and left the other atoms on theirs. Any structure in which whole planes of the film had slid was set aside, even if lower, since these values are for the unfaulted film. The guest may be lower between the atoms, on top of the face, or where a neighbour has filled the site, none of which is sought here, and nor is any barrier.", "known_errors": ["Our check against measurements, mostly quoted ones, had only lone atoms in pure metals, with no halogen and only two on a lattice site. It added the interstitials' zero-point energies. For the deepest H's energy against the enthalpy of solution in the bulk, in 14 cases (H), rev-vdW-DF2 was off by a mean 0.11 eV (24% of their mean size), and by 21% in the changes between them, which met our mark. The first figure is 42% in RPBE, 52% in BEEF-vdW and 23% in r²SCAN+rVV10. For the face's state against the deepest, beside the enthalpy of segregation, in 15 cases (C, S, Si and H), rev-vdW-DF2 was off by a mean 0.29 eV (23% of their mean size), and by 56% in the changes between them, which missed our mark. The first figure is 25% in RPBE, 25% in BEEF-vdW and 30% in r²SCAN+rVV10. Those on a lattice site were off by 0.70 eV (50%) and 0.75 eV (79%), against measurements that we had marked beforehand as weak.", "In random samples, the differences between a case's states and tops moved by a mean 0.01 eV (1% of their mean size) and at most 0.10 eV, in 174 cases, with two more k-points each way in rev-vdW-DF2. Lone atoms' formation energies then moved by a mean 0.01 eV (1% of their mean size) and at most 0.14 eV, in 171 cases. The Bader charges' grid wasn't tested.", "Our DFT code, a second code with its own datasets, differed on the energies between states and tops by a mean 0.02 eV (1% of their mean size) and at most 0.14 eV, in 122 cases, and in r²SCAN+rVV10 by a mean 0.02 eV (1% of their mean size) and at most 0.15 eV, in 122 cases. It didn't repeat the formation energies.", "On lattice sites, a larger slab moved those differences in rev-vdW-DF2 by a mean 0.11 eV (13% of their mean size) and at most 0.53 eV, in 18 cases, and the formation energies by a mean 0.09 eV (5% of their mean size) and at most 0.59 eV, in 20 cases.", "Between the atoms, a larger slab moved those differences in rev-vdW-DF2 by a mean 0.08 eV (4% of their mean size) and at most 0.37 eV, in 9 cases, and the formation energies by a mean 0.05 eV (4% of their mean size) and at most 0.20 eV, in 9 cases.", "With three times the starts, on the same potential, 1 of 119 states and 1 of 15 tops were new or over 0.05 eV lower."], "sites": [{"site_under_the_outermost_atoms_Å": 0.0, "the_guest_lies": "in the site", "formation_energy_eV": {"rev-vdW-DF2": 0.93, "RPBE": 0.9, "BEEF-vdW": 0.86, "r²SCAN+rVV10": 1.08, "range": "0.22 eV, 23% of their mean size", "signs": "agree"}, "energy_over_that_at_4.4_Å_eV": {"rev-vdW-DF2": -0.25, "RPBE": -0.32, "BEEF-vdW": -0.39, "r²SCAN+rVV10": -0.17, "range": "0.22 eV, 78% of their mean size", "signs": "agree"}, "in_rev-vdW-DF2": {"move_off_the_site_Å": 0.22, "height_over_the_clean_face's_outermost_atoms_Å": 0.22, "nearest_neighbours_Å": {"Co": [2.46, 2.46, 2.47, 2.57, 2.59], "Si": [2.66, 2.77, 2.78]}, "bader_charge_e": 0.19, "largest_move_of_a_film_atom_Å": 0.12, "it_and_its_neighbours_Å": "Zn 0.00 0.00 0.22; Co -0.84 2.29 -0.05; Co -2.21 -0.04 -0.86; Co -0.84 -2.30 -0.08; Co 2.31 -0.02 -0.89; Co 0.09 -0.97 -2.18; Si 1.39 2.10 -0.62; Si -0.77 1.27 -2.11; Si 1.39 -2.24 -0.65"}}, {"site_under_the_outermost_atoms_Å": 0.6, "the_guest_lies": "in the site", "formation_energy_eV": {"rev-vdW-DF2": 1.02, "RPBE": 1.0, "BEEF-vdW": 0.98, "r²SCAN+rVV10": 1.12, "range": "0.14 eV, 14% of their mean size", "signs": "agree"}, "energy_over_that_at_4.4_Å_eV": {"rev-vdW-DF2": -0.17, "RPBE": -0.22, "BEEF-vdW": -0.27, "r²SCAN+rVV10": -0.13, "range": "0.14 eV, 71% of their mean size", "signs": "agree"}, "in_rev-vdW-DF2": {"move_off_the_site_Å": 0.21, "height_over_the_clean_face's_outermost_atoms_Å": -0.44, "nearest_neighbours_Å": {"Co": [2.36, 2.39, 2.44, 2.47, 2.59, 2.79], "Si": [2.63, 2.72, 2.83]}, "bader_charge_e": 0.25, "largest_move_of_a_film_atom_Å": 0.18, "it_and_its_neighbours_Å": "Zn 0.00 0.00 -0.44; Co 2.31 0.04 0.02; Co -2.36 0.04 -0.04; Co 0.80 -2.26 -0.86; Co 0.80 2.29 -0.88; Co -1.39 1.33 -2.17; Si -1.46 -2.15 -0.02; Si -1.47 2.25 -0.03; Co -0.11 -0.93 -3.07; Si 2.12 -0.84 -2.12"}}, {"site_under_the_outermost_atoms_Å": 3.0, "the_guest_lies": "in the site", "formation_energy_eV": {"rev-vdW-DF2": 1.22, "RPBE": 1.24, "BEEF-vdW": 1.27, "r²SCAN+rVV10": 1.28, "range": "0.06 eV, 5% of their mean size", "signs": "agree"}, "energy_over_that_at_4.4_Å_eV": {"rev-vdW-DF2": 0.03, "RPBE": 0.02, "BEEF-vdW": 0.02, "r²SCAN+rVV10": 0.03, "range": "0.01 eV, of values near zero", "signs": "too near zero to tell"}, "in_rev-vdW-DF2": {"move_off_the_site_Å": 0.02, "height_over_the_clean_face's_outermost_atoms_Å": -2.96, "nearest_neighbours_Å": {"Co": [2.4, 2.41, 2.41, 2.42, 2.49, 2.5, 2.52], "Si": [2.68, 2.69, 2.71, 2.72, 2.72, 2.75]}, "bader_charge_e": 0.24, "largest_move_of_a_film_atom_Å": 0.14, "it_and_its_neighbours_Å": "Zn 0.00 0.00 -2.96; Co -2.24 -0.01 -2.11; Co -0.03 0.93 -0.74; Co 1.38 -1.38 -4.38; Co -0.92 2.24 -3.02; Co 2.35 -0.04 -2.12; Co -0.92 -2.32 -3.05; Co 0.07 0.90 -5.31; Si 1.37 -2.17 -2.19; Si 1.34 2.19 -2.16; Si -2.17 0.82 -4.35; Si -0.79 -1.37 -5.17; Si 2.19 0.80 -4.37; Si -0.84 -1.32 -0.70"}}, {"site_under_the_outermost_atoms_Å": 4.4, "the_guest_lies": "in the site", "formation_energy_eV": {"rev-vdW-DF2": 1.19, "RPBE": 1.22, "BEEF-vdW": 1.25, "r²SCAN+rVV10": 1.25, "range": "0.06 eV, 5% of their mean size", "signs": "agree"}, "in_rev-vdW-DF2": {"move_off_the_site_Å": 0.01, "height_over_the_clean_face's_outermost_atoms_Å": -4.39, "nearest_neighbours_Å": {"Co": [2.41, 2.41, 2.41, 2.42, 2.48, 2.5, 2.5], "Si": [2.69, 2.69, 2.7, 2.7, 2.72, 2.73]}, "bader_charge_e": 0.24, "largest_move_of_a_film_atom_Å": 0.11, "it_and_its_neighbours_Å": "Zn 0.00 0.00 -4.39; Co 1.38 1.39 -2.98; Co 0.05 -0.91 -6.62; Co -2.24 0.05 -5.28; Co -0.90 -2.24 -4.33; Co 0.09 -0.88 -2.07; Co -0.90 2.33 -4.31; Co 2.33 0.07 -5.28; Si 1.36 -2.18 -5.18; Si 1.37 2.18 -5.17; Si -2.17 -0.82 -3.00; Si -0.82 1.36 -6.57; Si -0.79 1.38 -2.18; Si 2.20 -0.80 -2.98"}}], "doubts": ["Some of these results are doubtful; see the notes after them."], "notes_on_the_results": {"doubts": ["The clean slab may be a magnet, as its test with spin gave no usable energy."]}, "run_times": ["rev-vdW-DF2 single points on a crystal at several volumes in VASP, 3 runs (2 to 8 atoms): 395 to 525 s each on 16 vCPUs (AMD EPYC).", "RPBE single points on a crystal at several volumes in VASP, 3 runs (2 to 8 atoms): 23 to 93 s each on 16 vCPUs (AMD EPYC).", "BEEF-vdW single points on a crystal at several volumes in VASP, 3 runs (2 to 8 atoms): 263 to 598 s each on 16 vCPUs (AMD EPYC, Intel Xeon).", "r²SCAN+rVV10 single points on a crystal at several volumes in VASP, 3 runs (2 to 8 atoms): 166 to 367 s each on 16 vCPUs (AMD EPYC).", "a search with the learned potential PET-MAD, 5 runs (80 atoms): 44 to 114 s each on 16 vCPUs (AMD EPYC, Intel Xeon).", "rev-vdW-DF2 relaxation of a slab in VASP, with the learned potential PET-MAD choosing the steps, 6 runs (80 atoms): 720 to 1,248 s each on 16 vCPUs (AMD EPYC).", "rev-vdW-DF2 single point on a slab in VASP, with Bader's charges by critic2, 5 runs (80 atoms): 569 to 1,223 s each on 16 vCPUs (AMD EPYC).", "RPBE, BEEF-vdW and r²SCAN+rVV10 single points on a slab in VASP, 5 runs (80 atoms): 3,124 to 6,600 s each on 16 vCPUs (AMD EPYC, Intel Xeon).", "rev-vdW-DF2 test for spin in VASP, 5 runs (80 atoms): 2,780 to 8,435 s each on 16 vCPUs (AMD EPYC)."]}